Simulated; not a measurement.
{"formula": "AgNiSe4", "space_group": "P2/c", "property": "relaxed structure and formation energy", "method": {"name": "r²SCAN", "program": "dft", "known_error": "On compounds other than oxides and halides in our tests, it missed measured formation enthalpies by 0.06 eV per atom and volumes by 1.6% on average. Its competing phases and elements may have used any of our builds. Put on one zero, their energies agreed within 0.13 meV per atom in nine of ten, but about one magnetic run in fifty ended in another state."}, "notes": ["A learned potential took the relaxation's first steps, and DFT finished it. No distortion of lower symmetry was looked for, except any that an order of spins or orbitals brings, so the crystal may be unstable against one.", "The hull is built from a list of measured and predicted phases of these elements, in the same method. Most of those were relaxed by a learned potential and then loosely by DFT, which in a few left the potential's cell as it was.", "In our tests the cohesive energies of 22 transition metals missed by 0.4 eV per atom on average, and a compound carries its elements' errors in proportion.", "The states at the Fermi level are averaged over about 0.1 eV.", "A label such as Se1 counts that element's sites, in the structure's order.", "The formation energy is relative to fcc Ag, ferromagnetic fcc Ni and trigonal Se.", "Our list of phases has no other structure of this formula, so none was compared."], "values": {"formation_energy_eV_per_atom": -0.123, "energy_above_hull_meV_per_atom": 84, "cohesive_energy_eV_per_atom": 3.06, "band_gap_eV": 0.0, "states_at_fermi_level_per_eV_per_atom": 0.73, "unenhanced_sommerfeld_coefficient_mJ_per_K2_per_mol_of_atoms": 1.71, "density_g_per_cm3": 6.23, "volume_Å3_per_atom": 21.43, "magnetic_order": "none", "dimensions_of_bonding": 3, "is_polar": false, "nearest_neighbours_Å": {"Ni–Se": 2.31, "Ag–Se": 2.62}, "neighbours": {"Ag": "6 Se (2 at 2.62, 2 at 2.78 and 2 at 2.90 Å) [AgSe₆ octahedron, uneven bonds, angles 69 to 111°]", "Ni": "6 Se (2 at 2.31, 2 at 2.32 and 2 at 3.11 Å) [NiSe₄ square, angles 86 to 94°; 2 more Se at 3.71 Å]", "Se1": "1 Ni at 2.31 Å, 1 Se at 2.44 Å (Ni–Se–Se 110°) and 2 Ag at 2.78 and 2.90 Å", "Se2": "2 Ni at 2.32 and 3.11 Å, 1 Se at 2.44 Å and 1 Ag at 2.62 Å"}, "shortest_distances_of_other_pairs_Å": {"Ag–Ni": 3.95}, "lowest_mixture_of_other_formulas": [{"formula": "AgSe2", "space_group": "Pnnm", "share_of_atoms": 0.5, "formation_energy_eV_per_atom": -0.088, "structure_is_by_analogy": true}, {"formula": "NiSe2", "space_group": "Pa-3", "share_of_atoms": 0.5, "formation_energy_eV_per_atom": -0.325, "structure_is_from": "the Materials Project"}], "energy_above_that_mixture_meV_per_atom": 84}, "structure": {"cell": {"a": 8.085, "b": 4.074, "c": 9.096, "beta": 120.89}, "sites": [["Ag", "2e", 0, 0.0374, 0.25], ["Ni", "2b", 0.5, 0.5, 0], ["Se", "4g", 0.2326, 0.4421, 0.7297], ["Se", "4g", 0.3147, 0.1293, 0.5474]], "relaxed_in": "r²SCAN", "before_relaxation": {"source": "a calculated one from the Alexandria database", "space_group": "P2/c", "cell": {"a": 8.162, "b": 4.075, "c": 9.145, "beta": 121.09}, "sites": [["Ag", "2e", 0, 0.0332, 0.25], ["Ni", "2b", 0.5, 0.5, 0], ["Se", "4g", 0.232, 0.4466, 0.7292], ["Se", "4g", 0.3187, 0.1198, 0.5488]]}}, "notes_on_the_results": {"notes": ["Through its 6 Se, Ag shares edges with 2 Ag and 4 Ni. Through its 6 Se, Ni shares edges with 4 Ag and 2 Ni.", "No lower state came from starting with parallel or opposed spins."]}, "run_times": {"relaxation_and_ground_state": ["The learned potential PET-OMat, first guess at the structure, which DFT may not use (12 atoms): 9 s on 4 vCPUs (AMD EPYC).", "r²SCAN single point, 2 runs (12 atoms): 16 s (180 k-points, light settings) and 27 s (40 k-points, spin-polarised) on 4 vCPUs.", "r²SCAN single point, 11 runs: from 8 s (12 atoms, 240 k-points, light settings) to 47 s (24 atoms, 96 k-points, spin-polarised, light settings) on 16 vCPUs, summing to 4.5 min.", "r²SCAN relaxation (12 atoms, 144 k-points, 9 steps): 24 s on 16 vCPUs (Intel Xeon).", "r²SCAN single point with band energies (12 atoms, 180 k-points, bands at 262 k-points): 17 s on 16 vCPUs (AMD EPYC).", "Together these used 87 vCPU-minutes."]}}